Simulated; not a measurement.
{"formula": "Y2Ir2ZnAl", "space_group": "Ibam", "property": "relaxed structure and formation energy", "method": {"name": "r²SCAN", "program": "our DFT code", "known_error": "On alloys and other crystals with few anions or none in our tests, it missed measured formation enthalpies by 0.05 eV per atom and volumes by 1.5% on average. Its competing phases and elements may have used any of our builds. Put on one zero, their energies agreed within 0.13 meV per atom in nine of ten, but about one magnetic run in fifty ended in another state."}, "notes": ["A learned potential took the relaxation's first steps, and DFT finished it. No distortion of lower symmetry was looked for, except any that an order of spins or orbitals brings, so the crystal may be unstable against one.", "The values with spin–orbit coupling rest on a further run, with no atom moved. All the others leave it out. In our tests on six compounds, our DFT code and VASP differed by 0.01 eV per atom on average in the coupling's effect on the formation energy.", "The hull is built from a list of measured and predicted phases of these elements, in the same method. Most of those were relaxed by a learned potential and then loosely by DFT, which in a few left the potential's cell as it was.", "In our tests the cohesive energies of 22 transition metals missed by 0.4 eV per atom on average, and a compound carries its elements' errors in proportion.", "The states at the Fermi level are averaged over about 0.1 eV.", "The formation energy is relative to hcp Y (ferromagnetic in r²SCAN, unlike the real metal; the moments lower that metal by about 40 meV per Y atom), fcc Ir, hcp Zn and fcc Al.", "Our list of phases has no other structure of this formula, so none was compared."], "structure": {"cell": {"a": 5.711, "b": 14.11, "c": 5.751}, "sites": [["Y", "8j", 0.2361, 0.1719, 0], ["Ir", "8j", 0.2324, 0.3861, 0], ["Zn", "4a", 0, 0, 0.25], ["Al", "4b", 0.5, 0, 0.25]], "relaxed_in": "r²SCAN", "before_relaxation": {"source": "a calculated one from the Alexandria database", "space_group": "Ibam", "cell": {"a": 5.749, "b": 14.23, "c": 5.766}, "sites": [["Y", "8j", 0.2353, 0.1727, 0], ["Ir", "8j", 0.2309, 0.3847, 0], ["Zn", "4a", 0, 0, 0.25], ["Al", "4b", 0.5, 0, 0.25]]}}, "values": {"formation_energy_eV_per_atom": -0.836, "energy_above_hull_meV_per_atom": 45, "cohesive_energy_eV_per_atom": 5.43, "band_gap_eV": 0.0, "states_at_fermi_level_per_eV_per_atom": 0.55, "unenhanced_sommerfeld_coefficient_mJ_per_K2_per_mol_of_atoms": 1.3, "density_g_per_cm3": 9.38, "volume_Å3_per_atom": 19.31, "magnetic_order": "none", "formation_energy_with_spin_orbit_eV_per_atom": -0.822, "band_gap_with_spin_orbit_eV": 0.0, "states_at_fermi_level_with_spin_orbit_per_eV_per_atom": 0.57, "dimensions_of_bonding": 3, "is_polar": false, "nearest_neighbours_Å": {"Ir–Al": 2.53, "Ir–Zn": 2.64, "Y–Ir": 2.95}, "neighbours": {"Y": "5 Ir (1 at 2.95, 3 at 2.99 and 1 at 3.02 Å), 2 Zn at 3.13 Å, 2 Al at 3.20 Å and 4 Y (2 at 3.61 and 2 at 3.63 Å)", "Ir": "2 Al at 2.53 Å, 2 Zn at 2.64 Å and 5 Y (1 at 2.95, 3 at 2.99 and 1 at 3.02 Å)", "Zn": "4 Ir at 2.64 Å, 2 Al at 2.86 Å, 2 Zn at 2.88 Å and 4 Y at 3.13 Å [distorted cuboctahedron]", "Al": "4 Ir at 2.53 Å, 2 Zn at 2.86 Å, 2 Al at 2.88 Å and 4 Y at 3.20 Å [distorted cuboctahedron]"}, "shortest_distances_of_other_pairs_Å": {"Ir–Ir": 3.91}, "lowest_mixture_of_other_formulas": [{"formula": "YIrAl", "space_group": "Pnma", "share_of_atoms": 0.5, "formation_energy_eV_per_atom": -1.014, "structure_is_by_analogy": true}, {"formula": "YIrZn", "space_group": "Pnma", "share_of_atoms": 0.5, "formation_energy_eV_per_atom": -0.75, "structure_is_by_analogy": true}], "energy_above_that_mixture_meV_per_atom": 45}, "notes_on_the_results": {"notes": ["No lower state came from starting with parallel or opposed spins."]}, "run_times": {"relaxation_and_ground_state": ["The learned potential PET-MAD, first guess at the structure, which DFT may not use (12 atoms): 11 s on 4 vCPUs (Intel Xeon).", "Our DFT code, r²SCAN single point, 7 runs (12 atoms): from 10 s (144 k-points, light settings) to 24 s (144 k-points, spin-polarised, light settings) on 4 vCPUs (AMD EPYC), summing to 2.1 min.", "Our DFT code, r²SCAN single point, 4 runs: from 10 s (12 atoms, 432 k-points) to 21 s (24 atoms, 72 k-points, spin-polarised, light settings) on 16 vCPUs (AMD EPYC), summing to 58 s.", "Our DFT code, r²SCAN relaxation (12 atoms, 160 k-points, 5 steps): 10 s on 16 vCPUs (AMD EPYC).", "Our DFT code, r²SCAN single point with band energies (12 atoms, 200 k-points, bands at 169 k-points): 19 s on 16 vCPUs (AMD EPYC).", "Our DFT code, r²SCAN single point with density of states (12 atoms, 75 k-points, 600-point k-mesh for the density of states): 12 s on 16 vCPUs (AMD EPYC).", "Our DFT code, r²SCAN+SOC single point with density of states (12 atoms, 75 k-points, 600-point k-mesh for the density of states): 26 s on 16 vCPUs (AMD EPYC).", "Together these used 42 vCPU-minutes."]}}